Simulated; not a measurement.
{"material": "amorphous Sc₂O₃", "defect": "P in place of Sc", "method": "These results are calculated by density functional theory, in the hybrid HSE06 unless a key names another functional. The film is modelled by 6 periodic cells, with no surface, which were chosen from 11 for a low energy and a wide gap. First the learned potential PET-MAD-S 1.6 quenched them from the melt at about 300 K/ps, with springs to keep hot anions from pairing. r²SCAN then aged each by keeping whichever of over 100 local disturbances lowered it, and r²SCAN+rVV10 relaxed it to zero stress. Plain r²SCAN then relaxed its atoms once more. Each site is a random Sc atom of a cell. The film only relaxes about the defect, and isn't melted or annealed with it, so an impurity that was there during growth may be bonded otherwise. Our plane-wave PAW DFT code relaxed each charge at fixed volume and spin, first in r²SCAN (500 eV) from distorted starts and from the neighbouring charges' structures, and then in HSE06 (450 eV) from the best of those, at Γ. Spin–orbit coupling and zero-point motion are left out. Charged cells have Kumagai and Oba's correction, and vertical levels that of Gake et al., both in our own code, with the film's dielectric constants from perturbation theory in r²SCAN, at Γ in one to three of its cells.", "known_error": "In our tests, mostly on vacancies, H and main-group guests in oxides and nitrides, a site's thermodynamic level in HSE06 moved by 0.05 eV in VASP at the same structures (root mean square), by 0.2 in a cell four times as large, and by 0.2 with 60% more starts, which moved a mean of six sites by 0.1. Most hardly moved, and a few by 1 eV or more. Those starts moved HSE06's vertical levels by 0.4 eV, and formation energies in both HSE06 and r²SCAN by 0.2, apart from two sites in Si₃N₄. Where we compared them, HSE06's gaps of such cells lay from about 1.5 eV under measured ones (SiO₂ and AlN) to about 1 over (Nb₂O₅), so whether a level near an edge is in a real film's gap isn't settled.", "check_against_measurements": "In HSE06, eleven vertical levels in amorphous oxides were 0.9 eV from measured absorption, photoemission and detrapping energies (root mean square), which misses our bar of 0.6, though an absorption also has the attraction that these leave out. The error in a change was 1.2 eV, against 2.1 for predicting none. HSE06's thermodynamic levels in two silicate glasses failed against redox potentials in melts: under 80% of pairs were in order, and changes were worse than predicting none. A melt compensates each charge and these cells don't, and the errors follow the defect's charge, by about 1 eV for each unit.", "definitions": "A level is the Fermi level at which two relaxed charges are equal in energy, whatever barrier lies between them. A vertical level keeps the atoms of its first charge, and has no attraction between electron and hole. Each method's edges are its own highest filled and lowest empty levels of the same cell with nothing added. They can be tail states, and they and the film's own traps can lie on the miscoordinated atoms that a fast quench leaves. U is the level at which a charge gains an electron less that at which it loses one. It is given only at sites where every carrier is on or beside the defect, and the spin on the P changes in both steps with no bond between anions made or broken, so its mean needn't be the difference of the mean levels. A carrier counts as spread if under about half of it lies in a sphere of 15 atoms' volume. So small a cell can't hold a shallow, hydrogen-like state. A state with no unpaired electron is spin-restricted. Each method has its own state of each charge, which is the lowest that it found, except that one with a spread carrier has to be 0.7 eV lower to count, and one with a carrier trapped elsewhere 0.5 eV. Charges that weren't tried can be lower, as the film itself can trap further carriers. A bond is any contact within 0.45 Å of the covalent radii's sum that no third atom bridges at over 80°. Formation energies have the Fermi level at the method's own valence edge, and exchange atoms with black P and hcp Sc. They leave out what the glass itself gained, where undoing the defect shows a gain. If the P held all the change, its formal valence would be the charge plus 3.", "charges_tried": ["+2", "+1", "0", "−1"], "sites": 6, "levels": [{"charges": "+2/+1", "above_valence_edge_in_hse06_ev": {"mean": 4.67, "standard_deviation": 0.17, "sites": 6}, "below_conduction_edge_in_hse06_ev": {"mean": 0.81, "standard_deviation": 0.22, "sites": 6}, "above_valence_edge_by_site_in_hse06_ev": [4.65, 4.5, 4.58, 4.99, 4.6, 4.72], "above_valence_edge_where_all_carriers_are_on_or_beside_the_defect_in_hse06_ev": {"mean": 4.72, "standard_deviation": 0.2, "sites": 4}, "above_valence_edge_in_r2scan_ev": {"mean": 3.75, "standard_deviation": 0.2, "sites": 6}, "notes_on_hse06": ["At 2 of the 6 sites a carrier lies mainly on the film's atoms beyond the defect's first neighbours at charge +1, in a trap that the film has anyway or that the defect made."]}, {"charges": "+1/0", "above_valence_edge_in_hse06_ev": {"mean": 2.62, "standard_deviation": 0.25, "sites": 6}, "below_conduction_edge_in_hse06_ev": {"mean": 2.86, "standard_deviation": 0.37, "sites": 6}, "above_valence_edge_by_site_in_hse06_ev": [2.81, 2.25, 2.73, 2.57, 2.93, 2.43], "above_valence_edge_where_all_carriers_are_on_or_beside_the_defect_in_hse06_ev": {"mean": 2.51, "standard_deviation": 0.23, "sites": 4}, "above_valence_edge_in_r2scan_ev": {"mean": 1.99, "standard_deviation": 0.23, "sites": 6}, "notes_on_hse06": ["At 2 of the 6 sites a carrier lies mainly on the film's atoms beyond the defect's first neighbours at charge +1, in a trap that the film has anyway or that the defect made."]}, {"charges": "0/−1", "above_valence_edge_in_hse06_ev": {"mean": 4.88, "standard_deviation": 0.34, "sites": 6}, "below_conduction_edge_in_hse06_ev": {"mean": 0.61, "standard_deviation": 0.23, "sites": 6}, "above_valence_edge_by_site_in_hse06_ev": [5.16, 5.39, 4.6, 4.91, 4.59, 4.61], "above_valence_edge_where_all_carriers_are_on_or_beside_the_defect_in_hse06_ev": {"mean": 4.82, "standard_deviation": 0.35, "sites": 5}, "above_valence_edge_in_r2scan_ev": {"mean": 3.95, "standard_deviation": 0.29, "sites": 6}, "notes_on_hse06": ["At 1 of the 6 sites a carrier lies mainly on the film's atoms beyond the defect's first neighbours at charge −1, in a trap that the film has anyway or that the defect made."]}, {"charges": "+2/0", "above_valence_edge_in_hse06_ev": {"mean": 3.65, "standard_deviation": 0.15, "sites": 6}, "below_conduction_edge_in_hse06_ev": {"mean": 1.84, "standard_deviation": 0.26, "sites": 6}, "above_valence_edge_by_site_in_hse06_ev": [3.73, 3.38, 3.66, 3.78, 3.76, 3.58], "above_valence_edge_in_r2scan_ev": {"mean": 2.87, "standard_deviation": 0.14, "sites": 6}}], "vertical_levels": [{"from_charge": "+1", "to_charge": "+2", "above_valence_edge_in_hse06_ev": {"mean": 1.61, "standard_deviation": 0.4, "sites": 4}, "below_conduction_edge_in_hse06_ev": {"mean": 3.96, "standard_deviation": 0.47, "sites": 4}, "above_valence_edge_by_site_in_hse06_ev": [1.68, 1.07, null, 1.66, null, 2.04], "notes_on_hse06": ["At 2 of the 6 sites there is no value, as a carrier lay away from the defect, the orbital nearest the gap wasn't the defect's, the changed state wasn't found on it, or a calculation failed. The mean leaves such sites out."]}, {"from_charge": "+1", "to_charge": "0", "above_valence_edge_in_hse06_ev": {"mean": 4.96, "standard_deviation": 0.27, "sites": 4}, "below_conduction_edge_in_hse06_ev": {"mean": 0.61, "standard_deviation": 0.33, "sites": 4}, "above_valence_edge_by_site_in_hse06_ev": [5.11, 4.56, null, 5.05, null, 5.11], "notes_on_hse06": ["At 2 of the 6 sites there is no value, as a carrier lay away from the defect, the orbital nearest the gap wasn't the defect's, the changed state wasn't found on it, or a calculation failed. The mean leaves such sites out."]}, {"from_charge": "0", "to_charge": "+1", "above_valence_edge_in_hse06_ev": {"mean": 0.66, "standard_deviation": 0.32, "sites": 6}, "below_conduction_edge_in_hse06_ev": {"mean": 4.82, "standard_deviation": 0.21, "sites": 6}, "above_valence_edge_by_site_in_hse06_ev": [1.05, 0.81, 0.43, 0.82, 0.14, 0.71]}, {"from_charge": "−1", "to_charge": "0", "above_valence_edge_in_hse06_ev": {"mean": 2.17, "standard_deviation": 0.45, "sites": 5}, "below_conduction_edge_in_hse06_ev": {"mean": 3.29, "standard_deviation": 0.32, "sites": 5}, "above_valence_edge_by_site_in_hse06_ev": [null, 2.73, 1.73, 2.55, 1.82, 2.03], "notes_on_hse06": ["At 1 of the 6 sites there is no value, as a carrier lay away from the defect, the orbital nearest the gap wasn't the defect's, the changed state wasn't found on it, or a calculation failed. The mean leaves such sites out."]}], "u_by_charge_in_hse06_ev": {"+1": {"mean": -2.2, "standard_deviation": 0.25, "sites": 4}, "0": {"mean": 2.55, "standard_deviation": 0.51, "sites": 3}}, "states_in_hse06": [{"charge": "+2", "sites_where_it_is_the_lowest_of_the_charges_tried_somewhere_in_the_gap": 6, "sites_by_unpaired_electrons": {"0": 6}, "bonds_of_the_added_P": {"O": {"mean_number": 4.0, "mean_length_angstrom": 1.55}}, "formation_energy_in_r2scan_ev": {"mean": 0.0, "standard_deviation": 1.0, "sites": 6}}, {"charge": "+1", "sites_by_where_its_carriers_lie": {"on or beside the defect": 4, "some trapped elsewhere in the film": 2}, "sites_where_it_is_the_lowest_of_the_charges_tried_somewhere_in_the_gap": 0, "sites_by_unpaired_electrons": {"1": 6}, "sites_by_element_with_most_spin": {"P": 4, "Sc": 2}, "the_guests_spin_and_bonds_are_of": "the 4 of these sites with no carrier elsewhere", "spin_on_the_added_P_where_the_state_has_unpaired_electrons": {"mean": 0.48, "standard_deviation": 0.03, "sites": 4}, "bonds_of_the_added_P": {"O": {"mean_number": 4.0, "mean_length_angstrom": 1.68}}, "formation_energy_in_r2scan_ev": {"mean": 3.75, "standard_deviation": 0.95, "sites": 6}}, {"charge": "0", "sites_by_where_its_carriers_lie": {"on or beside the defect": 6}, "sites_where_it_is_the_lowest_of_the_charges_tried_somewhere_in_the_gap": 6, "sites_by_unpaired_electrons": {"0": 6}, "bonds_of_the_added_P": {"O": {"mean_number": 3.0, "mean_length_angstrom": 1.62}, "Sc": {"mean_number": 0.5, "mean_length_angstrom": 2.8}}, "formation_energy_in_r2scan_ev": {"mean": 5.74, "standard_deviation": 0.85, "sites": 6}}, {"charge": "−1", "sites_by_where_its_carriers_lie": {"on or beside the defect": 5, "some trapped elsewhere in the film": 1}, "sites_where_it_is_the_lowest_of_the_charges_tried_somewhere_in_the_gap": 6, "sites_by_unpaired_electrons": {"1": 6}, "sites_by_element_with_most_spin": {"P": 5, "Sc": 1}, "the_guests_spin_and_bonds_are_of": "the 5 of these sites with no carrier elsewhere", "spin_on_the_added_P_where_the_state_has_unpaired_electrons": {"mean": 0.59, "standard_deviation": 0.03, "sites": 5}, "bonds_of_the_added_P": {"O": {"mean_number": 2.0, "mean_length_angstrom": 1.62}, "Sc": {"mean_number": 0.8, "mean_length_angstrom": 3.05}}, "formation_energy_in_r2scan_ev": {"mean": 9.68, "standard_deviation": 0.79, "sites": 6}}], "film": {"cells": 6, "atoms_in_a_cell": {"O": 63, "Sc": 42}, "atoms_of_all_its_cells_by_number_of_bonds_in_r2scan": {"O": {"3": 54, "4": 289, "5": 35}, "Sc": {"5": 50, "6": 171, "7": 31}}, "density_in_r2scan_rvv10_g_per_cm3": 3.82, "static_dielectric_constant_in_r2scan": 20.23, "electronic_dielectric_constant_in_r2scan": 4.37, "gap_in_hse06_ev": 5.48, "gap_in_r2scan_ev": 4.2, "cells_found_to_trap_one_hole_stably_with_nothing_added_in_hse06": "6 of 6", "level_of_that_hole_above_valence_edge_in_hse06_ev": {"mean": 0.9, "standard_deviation": 0.07, "sites": 6}, "cells_found_to_trap_one_electron_stably_with_nothing_added_in_hse06": "6 of 6", "level_of_that_electron_above_valence_edge_in_hse06_ev": {"mean": 4.99, "standard_deviation": 0.14, "sites": 6}}, "run_times": ["a batch of r²SCAN relaxations in our DFT code, 143 runs (105 atoms): 13 to 911 s each on 16 vCPUs (AMD EPYC, Intel Xeon).", "a batch of HSE06 relaxations in our DFT code, 41 runs (105 atoms): 36 to 579 s each on 16 vCPUs (AMD EPYC).", "a batch of HSE06 single points in our DFT code, 6 runs (105 atoms): 112 to 183 s each on 16 vCPUs (AMD EPYC)."]}